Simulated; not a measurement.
{"material": "amorphous SiO₂/largely crystalline HfO₂ with an oxide layer of 75% Zr and 25% Hg", "family": "dipole layers between amorphous silica and largely crystalline hafnia", "design": {"dopant": "Zr", "codopant": "Hg", "share": 25}, "added_cations_1e14_per_cm2": {"Hg": 1.81, "Zr": 5.44}, "method": "Learned potentials made this structure. NEP89 quenched the two films, and PET-MAD relaxed them, and then, with every mass set to 25 u, melted the middle of the stack at 5000 K, held it at 3200 K for 4.5 ps, cooled it to 1400 K in 9 ps and then to 100 K, and relaxed it. r²SCAN at 500 eV (PAW, Γ point, dipole correction) then relaxed it for up to 12 steps, towards 0.12 eV/Å. Atoms tagged 0 stayed where the potentials put them, and those tagged 2 moved as one body. The undoped stacks' and crystalline oxides' values were calculated beforehand in the DFT code, with the same PAW files. A threshold shift is the vacuum step of a blank, which is the same stack with a layer of HfO₂, less this stack's.", "check_against_measurements": "This method missed its check: for six elements, differences between mean shifts were 0.32 V off, where 0.25 was allowed and predicting no change gives 0.44. That supports a large change's direction, and not its size. The other quantities are unchecked. No measured shift was compared for Hg. No measured shift was compared for Zr.", "limits": "There is no silicon channel, gate metal or fixed charge, and the layer was put at the interface by hand. The potentials have no explicit long-range electrostatics. PET-MAD's energies favour large dipoles more than r²SCAN's do, so it probably exaggerates differences between layers. The slab's free faces can set its gap. The melt's height is fixed by an assumed volume for each oxide, which the added thickness mostly repeats.", "note": "This is one small glass. Its step scatters from glass to glass by 0.6 to 1.2 V, depending on the layer, so only the mean of many is a prediction. A state's shares are as the DFT code divides it among the atoms, and another division would give other shares.", "zero_of_the_shifts": "The blank only adds HfO₂ to HfO₂, which should shift nothing, yet its vacuum step lies 0.26 ± 0.05 V from that of the stack with no layer, for an unknown cause. So the zero of these shifts is unsure by about that much, and those from the blank were mostly more negative than the measured ones.", "threshold_shift_of_all_cells_V": {"mean": -0.465, "standard_error": 0.078, "cells": 104, "mean_from_the_stack_with_no_layer": -0.166}, "r2SCAN": {"vacuum_step_hafnia_less_silica_eV": -1.408, "slab_gap_eV": 3.266, "highest_filled_state_shares": {"O": 0.95, "Si": 0.0, "Hf": 0.04, "Zr": 0.0, "Hg": 0.0}, "lowest_empty_state_shares": {"O": 0.47, "Si": 0.04, "Hf": 0.01, "Zr": 0.06, "Hg": 0.43}, "threshold_shift_V": -0.591, "largest_force_left_eV_per_angstrom": 0.094, "dopants": {"Hg": {"effective_coordination_number": 3.52, "oxygen_bond_angstrom": 2.237, "share_of_its_oxygens_on_Si": 0.44, "share_of_its_oxygens_on_Hf": 0.56}, "Zr": {"effective_coordination_number": 4.91, "oxygen_bond_angstrom": 2.052, "share_of_its_oxygens_on_Si": 0.28, "share_of_its_oxygens_on_Hf": 0.72}}, "Si_O_Si_bridges": 43, "oxygens_on_one_Si": 10, "O_O_bonds": 0}, "HSE06_on_that_structure": {"vacuum_step_hafnia_less_silica_eV": -1.549, "slab_gap_eV": 4.518}, "structure_from_the_learned_potentials": {"cell_angstrom": [10.5, 10.5, 29.0], "elements": "O O O O Si O O Si O O O Si O O Si O O Si O O O O O O O O O O Si O Si O Si O O Si O Si O O O O Si O Si O O Si O O Si Si Si O O Si O O O O O Si Si O Si Si O Si Si Si O O O O O O O O O O O Hf Hf O Hf Hf O O O O O O O O O O O O O Hf O Hf O Hf O O O Hf O O O O Hf O O O O O Hf O Hf O Hf Hf Hf Hf Hf Hf Hf Hf O O O Hf Hf O O Hf O O O Hf O Hf Zr Zr O O O O Zr Zr O O O O O O Hg O O Zr O Hg Zr O", "tags": "1011110101001111001100110100100110001000100101010101011100000001010010011121111122212121112221212222221212111222111122121121111121221222222211121111111111111111111111", "positions_angstrom": [[2.601, 2.675, 12.184], [8.316, 8.392, 5.389], [2.979, 2.937, 14.791], [9.07, 0.519, 11.225], [2.232, 3.585, 13.498], [8.839, 4.351, 12.657], [6.318, 6.711, 5.211], [4.17, 2.383, 11.824], [1.421, 1.264, 5.465], [6.556, 0.348, 10.196], [6.534, 1.057, 5.89], [5.37, 5.598, 5.902], [4.277, 9.47, 10.161], [4.467, 5.243, 9.549], [9.137, 7.729, 10.701], [0.945, 10.42, 12.544], [9.181, 1.003, 5.531], [1.27, 0.757, 8.762], [7.074, 10.356, 12.707], [7.394, 2.413, 11.604], [0.269, 9.429, 5.665], [5.67, 9.144, 5.697], [6.931, 4.96, 10.874], [3.204, 7.513, 8.77], [2.613, 5.385, 7.506], [4.799, 3.86, 11.675], [7.86, 4.992, 8.067], [8.038, 2.604, 7.247], [5.303, 5.19, 10.957], [3.978, 0.631, 5.666], [2.709, 4.539, 6.121], [9.42, 6.347, 9.885], [2.851, 8.663, 9.839], [3.137, 3.019, 6.419], [5.168, 0.045, 7.963], [8.206, 8.943, 8.29], [0.71, 1.143, 10.208], [0.126, 0.5, 6.048], [1.202, 4.577, 5.529], [2.591, 0.856, 7.835], [0.622, 3.45, 13.742], [9.595, 8.329, 7.711], [6.825, 8.054, 5.972], [2.424, 7.925, 11.203], [2.78, 1.459, 6.334], [4.301, 1.563, 10.371], [8.992, 4.563, 5.727], [9.714, 4.176, 14.024], [10.44, 6.802, 5.737], [4.868, 1.744, 13.137], [10.389, 5.257, 6.21], [0.071, 10.43, 11.195], [3.793, 6.082, 8.346], [8.447, 7.44, 12.152], [9.126, 3.786, 10.049], [7.515, 0.799, 11.442], [3.939, 5.173, 5.234], [8.042, 10.459, 7.724], [7.034, 8.044, 7.601], [0.086, 0.824, 7.66], [4.993, 6.322, 7.303], [9.786, 8.22, 6.096], [7.77, 4.099, 6.717], [8.043, 8.626, 9.856], [9.235, 4.966, 8.936], [5.043, 0.303, 9.602], [6.305, 4.276, 6.059], [5.329, 0.082, 6.34], [8.061, 3.863, 11.308], [7.97, 1.132, 6.612], [10.423, 5.112, 7.844], [1.743, 9.674, 9.247], [4.679, 3.45, 20.067], [1.93, 6.887, 16.59], [5.699, 7.07, 23.735], [0.908, 0.527, 16.055], [6.748, 5.639, 14.351], [9.672, 6.993, 20.119], [4.212, 10.457, 20.222], [7.287, 8.312, 19.035], [8.461, 1.818, 21.973], [1.741, 8.815, 23.361], [4.328, 0.067, 22.262], [4.939, 6.552, 11.766], [9.575, 3.569, 22.262], [8.426, 6.839, 18.387], [5.74, 5.313, 21.779], [5.728, 3.597, 15.947], [1.983, 9.107, 18.366], [8.065, 6.615, 16.398], [8.141, 7.065, 23.788], [2.889, 0.066, 23.786], [3.212, 5.317, 21.974], [8.191, 0.595, 16.542], [0.448, 7.068, 23.733], [1.778, 6.888, 19.49], [5.699, 3.566, 23.737], [0.491, 8.815, 21.776], [2.889, 3.566, 23.789], [1.741, 5.316, 23.361], [8.14, 0.066, 23.786], [6.993, 8.815, 23.363], [6.216, 0.536, 18.935], [1.741, 1.814, 23.362], [4.613, 7.204, 19.98], [0.489, 5.317, 21.775], [9.94, 8.231, 17.814], [3.251, 7.209, 17.997], [6.891, 5.408, 18.417], [3.212, 1.818, 21.973], [8.463, 8.816, 21.972], [8.461, 5.317, 21.971], [6.198, 5.5, 16.242], [6.837, 8.392, 14.702], [2.416, 1.258, 18.999], [9.898, 5.734, 14.557], [8.14, 3.568, 23.789], [5.739, 1.808, 21.78], [5.544, 9.086, 19.5], [0.489, 1.807, 21.777], [9.716, 1.717, 16.089], [9.811, 3.632, 20.194], [6.992, 1.814, 23.364], [0.481, 8.581, 19.546], [0.749, 9.758, 14.376], [5.316, 5.287, 19.601], [0.701, 2.138, 19.657], [0.549, 5.218, 19.619], [4.326, 3.568, 22.266], [4.468, 1.646, 19.186], [2.889, 7.066, 23.787], [5.74, 8.814, 21.779], [10.184, 2.03, 17.985], [9.578, 0.067, 22.26], [6.992, 5.316, 23.364], [3.212, 8.816, 21.972], [0.449, 3.568, 23.731], [4.327, 7.068, 22.263], [5.699, 0.067, 23.735], [0.448, 0.067, 23.733], [10.099, 0.002, 19.999], [4.84, 8.873, 15.443], [2.997, 9.781, 15.43], [9.578, 7.067, 22.26], [7.778, 10.173, 14.778], [2.861, 7.099, 12.927], [4.144, 1.453, 17.165], [1.81, 3.774, 19.458], [9.007, 3.353, 15.207], [10.34, 8.818, 10.861], [2.524, 0.132, 17.205], [8.151, 6.927, 14.104], [9.549, 8.55, 14.972], [5.798, 0.204, 15.284], [4.278, 8.281, 13.658], [4.465, 8.977, 17.738], [1.399, 7.873, 14.084], [4.845, 6.964, 16.228], [8.274, 0.446, 19.021], [4.09, 5.392, 18.124], [9.536, 0.575, 14.312], [4.761, 2.092, 15.177], [10.145, 5.625, 17.817], [5.967, 8.474, 11.996], [0.06, 6.951, 16.184], [2.573, 5.152, 13.266]]}, "structure_after_r2SCAN": {"cell_angstrom": [10.5, 10.5, 29.0], "elements": "O O O O Si O O Si O O O Si O O Si O O Si O O O O O O O O O O Si O Si O Si O O Si O Si O O O O Si O Si O O Si O O Si Si Si O O Si O O O O O Si Si O Si Si O Si Si Si O O O O O O O O O O O Hf Hf O Hf Hf O O O O O O O O O O O O O Hf O Hf O Hf O O O Hf O O O O Hf O O O O O Hf O Hf O Hf Hf Hf Hf Hf Hf Hf Hf O O O Hf Hf O O Hf O O O Hf O Hf Zr Zr O O O O Zr Zr O O O O O O Hg O O Zr O Hg Zr O", "tags": "1011110101001111001100110100100110001000100101010101011100000001010010011121111122212121112221212222221212111222111122121121111121221222222211121111111111111111111111", "positions_angstrom": [[2.493, 2.648, 12.027], [8.316, 8.392, 5.389], [2.834, 2.797, 14.645], [9.022, 0.499, 11.135], [2.097, 3.485, 13.377], [8.719, 4.358, 12.557], [6.318, 6.711, 5.211], [4.066, 2.347, 11.716], [1.421, 1.264, 5.465], [6.503, 0.344, 10.135], [6.534, 1.057, 5.89], [5.37, 5.598, 5.902], [4.204, 9.493, 10.159], [4.392, 5.165, 9.519], [9.101, 7.719, 10.679], [0.93, 10.421, 12.466], [9.181, 1.003, 5.531], [1.27, 0.757, 8.762], [7.003, 10.261, 12.587], [7.34, 2.366, 11.561], [0.269, 9.429, 5.665], [5.67, 9.144, 5.697], [6.845, 4.887, 10.768], [3.236, 7.534, 8.735], [2.613, 5.385, 7.506], [4.736, 3.816, 11.679], [7.86, 4.992, 8.067], [8.038, 2.604, 7.247], [5.23, 5.128, 10.919], [3.978, 0.631, 5.666], [2.709, 4.539, 6.121], [9.411, 6.336, 9.875], [2.808, 8.654, 9.806], [3.137, 3.019, 6.419], [5.168, 0.045, 7.963], [8.206, 8.943, 8.29], [0.692, 1.163, 10.186], [0.126, 0.5, 6.048], [1.202, 4.577, 5.529], [2.591, 0.856, 7.835], [0.481, 3.336, 13.61], [9.595, 8.329, 7.711], [6.825, 8.054, 5.972], [2.336, 7.866, 11.119], [2.78, 1.459, 6.334], [4.231, 1.595, 10.241], [8.992, 4.563, 5.727], [9.596, 4.099, 13.899], [10.44, 6.802, 5.737], [4.726, 1.588, 12.975], [10.389, 5.257, 6.21], [0.03, 10.431, 11.136], [3.793, 6.082, 8.346], [8.381, 7.399, 12.092], [9.097, 3.755, 10.009], [7.466, 0.756, 11.374], [3.939, 5.173, 5.234], [8.042, 10.459, 7.724], [7.034, 8.044, 7.601], [0.086, 0.824, 7.66], [4.993, 6.322, 7.303], [9.786, 8.22, 6.096], [7.77, 4.099, 6.717], [8.009, 8.619, 9.842], [9.235, 4.966, 8.936], [4.988, 0.306, 9.569], [6.305, 4.276, 6.059], [5.329, 0.082, 6.34], [7.979, 3.812, 11.217], [7.97, 1.132, 6.612], [10.423, 5.112, 7.844], [1.696, 9.666, 9.224], [4.458, 3.34, 19.825], [1.783, 6.739, 16.375], [5.453, 6.948, 23.474], [0.738, 0.423, 15.9], [6.504, 5.515, 14.128], [9.418, 6.867, 19.865], [3.989, 10.318, 19.97], [7.064, 8.202, 18.722], [8.215, 1.697, 21.712], [1.495, 8.694, 23.101], [4.082, -0.055, 22.001], [4.866, 6.505, 11.687], [9.329, 3.447, 22.001], [8.202, 6.703, 18.128], [5.494, 5.192, 21.518], [5.584, 3.433, 15.766], [1.745, 8.979, 18.131], [7.838, 6.469, 16.155], [7.895, 6.943, 23.527], [2.643, -0.055, 23.525], [2.966, 5.195, 21.713], [8.047, 0.506, 16.356], [0.202, 6.947, 23.473], [1.547, 6.771, 19.278], [5.453, 3.444, 23.476], [0.245, 8.693, 21.516], [2.643, 3.444, 23.529], [1.495, 5.194, 23.101], [7.894, -0.056, 23.525], [6.747, 8.694, 23.102], [6.009, 0.41, 18.705], [1.496, 1.693, 23.101], [4.397, 7.083, 19.729], [0.244, 5.195, 21.514], [9.709, 8.117, 17.577], [3.047, 7.086, 17.804], [6.68, 5.274, 18.186], [2.966, 1.696, 21.712], [8.217, 8.694, 21.712], [8.215, 5.196, 21.711], [5.983, 5.358, 16.023], [6.668, 8.253, 14.53], [2.22, 1.151, 18.787], [9.78, 5.647, 14.42], [7.894, 3.446, 23.528], [5.493, 1.687, 21.519], [5.339, 8.963, 19.27], [0.243, 1.686, 21.517], [9.56, 1.629, 15.879], [9.58, 3.52, 19.938], [6.746, 1.693, 23.103], [0.245, 8.459, 19.296], [0.617, 9.675, 14.236], [5.097, 5.162, 19.35], [0.499, 2.032, 19.42], [0.318, 5.099, 19.367], [4.08, 3.446, 22.005], [4.278, 1.53, 18.98], [2.643, 6.944, 23.526], [5.494, 8.693, 21.518], [9.995, 1.94, 17.767], [9.332, -0.054, 22.0], [6.746, 5.195, 23.103], [2.966, 8.695, 21.711], [0.203, 3.447, 23.47], [4.081, 6.947, 22.002], [5.453, -0.054, 23.474], [0.202, -0.055, 23.473], [9.867, -0.118, 19.754], [4.689, 8.774, 15.285], [2.844, 9.727, 15.223], [9.332, 6.946, 21.999], [7.673, 10.016, 14.633], [2.719, 7.006, 12.835], [3.984, 1.329, 16.982], [1.588, 3.674, 19.208], [8.836, 3.289, 15.049], [10.3, 8.811, 10.831], [2.358, 0.017, 17.026], [7.956, 6.759, 13.968], [9.388, 8.465, 14.816], [5.679, 0.063, 15.133], [4.12, 8.217, 13.504], [4.228, 8.875, 17.523], [1.238, 7.777, 13.953], [4.675, 6.855, 16.041], [8.058, 0.341, 18.78], [3.879, 5.259, 17.883], [9.391, 0.477, 14.123], [4.613, 1.924, 15.016], [9.939, 5.525, 17.562], [5.856, 8.426, 11.899], [-0.081, 6.876, 15.983], [2.431, 5.057, 13.192]]}, "run_times": ["melt and quench of 2 cells with the learned potential PET-MAD, 64 runs (166 atoms): 2,075 to 6,027 s each on 4 vCPUs (AMD EPYC, Intel Xeon).", "r²SCAN relaxation, 120 runs (166 atoms): 161 to 1,134 s each on 16 vCPUs (AMD EPYC, Intel Xeon).", "HSE06 single point, 3 runs (166 atoms): 475 to 554 s each on 16 vCPUs (AMD EPYC)."]}